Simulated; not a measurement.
{"formula": "Ba2SnTe4", "space_group": "P2_1/m", "property": "orbital make-up of the electronic states", "method": {"name": "r²SCAN+rVV10, with Löwdin's projections of the states", "program": "our DFT code", "known_error": "In our tests on 61 crystals, our DFT code and VASP agreed within 0.05 eV on a centre and 1 point on a share nine times in ten, but another choice of orbitals often changes a share by 10 to 60% of itself, and typically moves a centre by 0.1 eV, or by 0.3 for an early metal's d and 0.7 for a metal's p."}, "notes": ["Our DFT code projects the states on free atoms' orbitals, made orthogonal by Löwdin's method, and our own script averages over energy, so counts and shares are approximate.", "A shell's centre is the mean energy of the middle 80% of its filled states, over all its element's atoms, and its marks are the means around their 10% and 90% points. Its count includes its share of the bonds, so a formally empty shell has one too.", "Energies are from the valence-band top, and states are counted down to −17 eV. A shell may have gaps between its marks, so its centre is a mean and needn't be a level. Weight in a distant band can pull a mark far out, and the centre too.", "The shares of the highest filled and the lowest empty state are means over any states that are degenerate with them. Those within 0.3 eV can differ, since a flatter band nearby can outweigh that state.", "The rest of the states lies in shells that aren't named, such as most elements' outer s, or in no orbital, as between the atoms. Most metals' empty p shells aren't projected on, so their neighbours' counts and shares take in part of that weight.", "The empty d shell of Ba is projected on for the shares, and not for the counts.", "The d shell of Ba is wide enough to take in part of the neighbours' states, so its weight in the filled states can be too high.", "These states are calculated without spin–orbit coupling, which would split Ba 5p, Sn 5p and Te 5p.", "The remaining notes are on the crystal's structure and ground state.", "Without spin–orbit coupling, a narrow gap in r²SCAN+rVV10 of a compound of Sb, Te, Hg or Tl can be too wide as well as too narrow.", "With spin–orbit coupling a gap in r²SCAN+rVV10 is usually too narrow, so it needn't be nearer the real one than the gap without."], "values": {"filled_shells": {"Ba 5p": {"electrons_per_atom": 6.0, "centre_eV": -13.45, "lower_mark_eV": -13.7, "upper_mark_eV": -13.0}, "Sn 5s": {"electrons_per_atom": 1.3, "centre_eV": -8.18, "lower_mark_eV": -11.5, "upper_mark_eV": -6.4}, "Sn 5p": {"electrons_per_atom": 2.4, "centre_eV": null, "lower_mark_eV": null, "upper_mark_eV": -2.3}, "Te 5s": {"electrons_per_atom": 1.8, "centre_eV": -10.51, "lower_mark_eV": -11.6, "upper_mark_eV": -7.6}, "Te 5p": {"electrons_per_atom": 4.9, "centre_eV": -1.86, "lower_mark_eV": -4.0, "upper_mark_eV": -0.8}}, "shares_within_0.3_eV_of_the_valence_band_top_percent": {"Te 5p": 92, "Ba 5d": 2, "Sn 5p": 2, "Te 5s": 1, "the rest": 2}, "shares_within_0.3_eV_of_the_conduction_band_bottom_percent": {"Te 5p": 49, "Sn 5s": 27, "Ba 5d": 9, "Te 5s": 3, "Sn 5p": 3, "the rest": 9}, "shares_of_the_highest_filled_state_percent": {"Te 5p": 94, "Ba 5d": 2, "Sn 5p": 1, "Te 5s": 1, "the rest": 1}, "shares_of_the_lowest_empty_state_percent": {"Te 5p": 50, "Sn 5s": 30, "Te 5s": 3, "Ba 5d": 3, "Sn 5p": 1, "the rest": 13}}, "structure": {"cell": {"a": 7.892, "b": 7.775, "c": 9.459, "beta": 107.65}, "sites": [["Ba", "2e", 0.2439, 0.25, 0.0597], ["Ba", "2e", 0.2381, 0.25, 0.5616], ["Sn", "2e", 0.7735, 0.25, 0.6941], ["Te", "2e", 0.5867, 0.25, 0.3984], ["Te", "2e", 0.5903, 0.25, 0.8979], ["Te", "4f", 0.0114, 0.5164, 0.7559]], "relaxed_in": "r²SCAN+rVV10", "starting_structure": "a calculated one from the Alexandria database"}, "ground_state": {"method": "r²SCAN+rVV10", "program": "our DFT code", "energy_above_hull_meV_per_atom": 37, "magnetic_order": "none"}, "notes_on_the_results": {"notes": ["Part of Sn 5p lies far down, among the s bands, which pull its lower mark down to −10.5 eV, and can pull its centre too, which comes out at −4.64 eV, so neither is given as a value.", "The highest energy at which Ba 5p holds most of the states is −13.23 eV, and the next band begins 1.35 eV above that.", "The remaining notes are on the crystal's structure and ground state.", "Another structure of this formula, one built by analogy with a form of Ba₂SnSe₄, in space group P2_1/c, lies 21 meV per atom below the crystal."]}, "run_times": {"this_property": ["Our DFT code, r²SCAN+rVV10 single point with density of states, 2 runs (14 atoms, 4×4×4 k-mesh, 336-point k-mesh for the density of states): 65 to 83 s each on 16 vCPUs (Intel Xeon).", "Of these, the runs added for the analysis of the shells (methods run: r²SCAN+rVV10) used 17 vCPU-minutes.", "Of these, the runs added for the analysis of the band edges (methods run: r²SCAN+rVV10) used 22 vCPU-minutes.", "A calculation may also rest on runs that weren't added for it."]}}